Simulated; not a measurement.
{"formula": "NaCdPuCl6", "space_group": "P-31c", "property": "magnetic ordering temperature, exchange couplings and magnons", "method": {"name": "r²SCAN+U (U = 1 eV on Pu) fit to collinear orders' energies, with a classical Monte Carlo", "program": "The DFT code and UppASD 6.0.2", "known_error": "Our tests had too few crystals with such spins to give its error."}, "notes": ["These values belong to the calculated collinear order, which may well not be the real one, and another order would have others.", "The couplings are from the energies of collinear orders, with the relaxed crystal held. 9 runs were made, in cells of up to 36 atoms. The k-meshes have 12 to 32 points. The order's distortion, which is averaged out of the structure, is left out of these runs too. It lowers the calculated order, so the model can understate that order's stability and its ordering temperature.", "The remaining notes are on the crystal's structure and ground state.", "With spin–orbit coupling a gap in r²SCAN+U is usually too narrow, so it needn't be nearer the real one than the gap without.", "r²SCAN+U can choose the wrong magnetic order, or give one to a crystal that really has none."], "caution": "Some of these results are doubtful; see the notes after them.", "structure": {"cell": {"a": 6.867, "c": 12.27}, "sites": [["Na", "2b", 0, 0, 0], ["Cd", "2c", "1/3", "2/3", 0.25], ["Pu", "2d", "2/3", "1/3", 0.25], ["Cl", "12i", 0.0112, 0.3527, 0.1287]], "relaxed_in": "r²SCAN+U (U = 1 eV on Pu)", "starting_structure": "a calculated one from the Alexandria database"}, "values": {"curie_temperature_K": null}, "ground_state": {"method": "r²SCAN+U", "program": "dft", "energy_above_hull_meV_per_atom": 27, "magnetic_order": "ferromagnetic", "kind_of_order_is_decided_in_this_method": false}, "notes_on_the_results": {"notes": ["Because of the f moments of Pu, none of the figures below is given as a value.", "They are fitted to E = −Σ J e·e over pairs of unit vectors, so a positive J favours parallel spins. There are 2 couplings, out to 7.3 Å, which take in those of longer bonds. The fit misses the energies by 0.00 meV per spin, where those energies span 0.04 meV per spin. The spins are Pu 5.0 μB, by the orders' net moments. Spin–orbit coupling is left out, and the functional describes the f moments of Pu badly, so what follows may be far from the truth.", "No coupling reaches 0.01 meV, so its spins are as good as free, and there are no values.", "The remaining notes are on the crystal's structure and ground state.", "The ground state's moments on plutonium are the spins alone, without the orbital moments that spin–orbit coupling brings. The real moments on plutonium, and their order, may be quite different, or they may vanish.", "The magnetic order is undecided, since the lowest states are too close to rank with confidence.", "An order of the f orbitals strains the crystal by up to 0.5%, which is averaged out in the structure that is given."]}, "run_times": {"this_property": ["r²SCAN+U single point, 2 runs (18 atoms, 32 k-points, spin-polarised): 2.8 to 6.6 min each on 4 vCPUs (Intel Xeon).", "r²SCAN+U single point, 7 runs (36 atoms, spin-polarised): from 31 s to 3.3 min (both of those: 12 k-points) on 16 vCPUs, summing to 12 min.", "Together these used 3.9 vCPU-hours."]}}